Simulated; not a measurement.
{"formula": "CeB4", "space_group": "P4/mbm", "property": "relaxed structure and ground state", "method": {"name": "optB86b-vdW", "program": "VASP 6.6.1", "in_general": "The crystal is relaxed with density functional theory in VASP, a plane-wave PAW code, using optB86b-vdW, a nonlocal van der Waals functional, with spin. DFT starts from a learned potential's guess (PET-MAD or PET-OMat) where that lies near the starting structure, and from the starting structure too where the guess goes far. A few collinear magnetic orders are tried wherever a moment survives, and the relaxation keeps the starting symmetry unless such an order lowers it. All this is at 0 K, for perfectly ordered crystals, without zero-point energy, spin–orbit coupling or a Hubbard U. VASP gives the energies, forces and stresses, and our own optimiser moves the atoms and the cell, with the stress corrected for the finite cutoff."}, "notes": ["Ce's 4f electrons are in the valence. Functionals often place such levels poorly, and we haven't tested optB86b-vdW on them."], "values": {"volume_Å3_per_atom": 10.46, "density_g_per_cm3": 5.82, "formation_energy_eV_per_atom": -0.635, "band_gap_eV": 0.0, "magnetic_order": "none"}, "structure": {"cell": {"a": 7.169, "c": 4.07}, "sites": [["Ce", "4g", 0.1871, 0.6871, 0], ["B", "4e", 0, 0, 0.2015], ["B", "4h", 0.4119, 0.9119, 0.5], ["B", "8j", 0.0387, 0.1764, 0.5]], "relaxed_in": "optB86b-vdW", "starting_structure": "a measured one from the Crystallography Open Database", "before_relaxation": {"space_group": "P4/mbm", "cell": {"a": 7.203, "c": 4.101}, "sites": [["Ce", "4g", 0.1855, 0.6855, 0], ["B", "4e", 0, 0, 0.202], ["B", "4h", 0.412, 0.912, 0.5], ["B", "8j", 0.0388, 0.1745, 0.5]]}}, "measured": ["Measured at an unlisted temperature: a = 7.203 Å and c = 4.101 Å (Zeitschrift für Naturforschung B 62, 896, 2007; COD 7209492). The relaxed volume is 1.7% smaller. In the measured cell, the relaxed fractional coordinates put every atom within 0.02 Å of its measured place."], "notes_on_the_results": {"notes": ["Relaxed CeB₄: space group P4/mbm, 20 atoms in the primitive cell, 10.46 Å³ per atom, 5.82 g/cm³", "Neighbours: Ce has 18 B at 2.74 to 3.06 Å and 5 Ce (4 at 3.70 and 1 at 3.79 Å). B1 has 5 B (1 at 1.64 and 4 at 1.78 Å) and 4 Ce at 2.74 Å. B2 has 3 B (2 at 1.73 and 1 at 1.79 Å) and 6 Ce (4 at 2.92 and 2 at 3.06 Å). B3 has 5 B (1 at 1.73, 2 at 1.78 and 2 at 1.83 Å) and 4 Ce (2 at 2.78 and 2 at 2.83 Å).", "Formation energy: −0.635 eV per atom, from fcc Ce (space group Fm-3m) and α-rhombohedral B (space group R-3m).", "Magnetism: no moments survive from a start with parallel spins.", "Band gap (optB86b-vdW): none, so it is a metal. The density of states at the Fermi level, averaged over about 0.1 eV, is 0.68 per eV per atom."]}, "run_times": {"this_calculation": ["VASP, optB86b-vdW single point, 2 runs (20 atoms): 56 s (24 k-points, spin-polarised, light settings) and 2.1 min (216 k-points) on 32 vCPUs (AMD EPYC).", "The learned potential PET-OMat, finite-difference Hessian to precondition DFT's relaxation (20 atoms): 12 s on 4 vCPUs (AMD EPYC).", "VASP, optB86b-vdW relaxation (20 atoms, 80 k-points, 4 steps): 3.3 min on 32 vCPUs (AMD EPYC).", "VASP, optB86b-vdW single point with band energies (20 atoms, 216 k-points, bands at 77 k-points): 2.7 min on 32 vCPUs (AMD EPYC).", "Together these used 4.8 vCPU-hours."]}}